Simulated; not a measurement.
{"formula": "RhCuB", "space_group": "Fdd2", "property": "optical response and colour of a metal", "method": {"name": "r²SCAN", "program": "dft", "known_error": "In our tests on 21 metals, its reflectance near 633 nm missed the measured one by 4 percentage points in the median, but by 19 to 28 in copper, TiN and AuAl₂, and in an earlier test by 38 in VN."}, "notes": ["The spectrum is that of independent particles, without local fields or spin–orbit coupling. The free electrons' damping isn't calculated, but taken as 0.1 eV. The transitions between bands are smeared by 0.1 eV, and their lifetimes, which would smooth peaks and dips, are left out.", "A reflectance is a flat surface's at normal incidence, and the colour is that of its mirror reflection in daylight. They and ε are means over polarisations. The film is free-standing and has that mean ε, and the sunlight is AM1.5G. The sphere is far smaller than the wavelength, and a value for a range is a mean over photon energy.", "r²SCAN puts the filled d bands of Cu too high, so any transitions from them begin too low, in a true metal by some tenths of an eV.", "The lowest plasmon is taken as the first energy at which ε₁ rises through zero with an ε₂ under 2, or under 5 if that zero is sharp. The strongest peak of energy loss can lie far higher. Over 8 eV ε₁ often grazes zero, so the plasmon can be many eV wide, and another zero could have counted. Its energy hasn't been tested against measurement."], "values": {"unscreened_plasma_energy_of_free_electrons_eV": 3.11, "least_unscreened_plasma_energy_over_polarisations_eV": 2.62, "polarisation_of_plasmon_and_onset": "along b", "lowest_plasmon_eV": 15.92, "interband_onset_eV": null, "reflectance_percent": {"450 nm": 48, "550 nm": 50, "633 nm": 50, "650 nm": 50}, "permittivity_at_633_nm": {"ε1": 3.6, "ε2": 18}, "interband_ε2": {"0.5 eV": 75, "0.75 eV": 52, "1 eV": 27, "1.25 eV": 20, "1.5 eV": 21, "2 eV": 18, "3 eV": 14, "5 eV": 9.4}, "colour_CIELAB": {"L*": 76, "a*": -1, "b*": 1, "C*": 2}, "sunlight_absorbed_by_an_opaque_piece_percent": 46, "daylight_through_a_10_nm_film_percent": 24, "width_of_hyperbolic_range_eV": 0.0, "absorption_of_a_small_sphere_in_water_um2_per_um3": {"400 to 700 nm": 14, "700 to 1350 nm": 5.6}, "mean_interband_ε2_from_800_to_2500_nm": 36}, "structure": {"cell": {"a": 8.515, "b": 9.864, "c": 6.472}, "sites": [["Rh", "16b", 0.0205, 0.1358, 0], ["Cu", "16b", 0.0822, 0.1166, 0.5804], ["B", "16b", 0.0561, 0.2305, 0.2752]], "relaxed_in": "r²SCAN", "starting_structure": "a calculated one from the Alexandria database"}, "ground_state": {"method": "r²SCAN", "program": "dft", "energy_above_hull_meV_per_atom": 55, "magnetic_order": "none"}, "notes_on_the_results": {"notes": ["The free electrons' plasma energy is 3.11 eV (2.6 along a, 3.4 along b and 3.3 along c). The plasmon is given for light polarised along b, where the crystal conducts best. That polarisation's ε₁ first rises through zero at 1.29 eV, but with an ε₂ of 20 that is too damped to count as a plasmon. The lowest zero that is sharp, or has little loss, is the plasmon at 15.92 eV.", "For light polarised along b, the ε₂ of the transitions between bands is already over 1 at 0.3 eV, the lowest energy that is looked at, so no onset is given. A clear window, in which it stays under 1 just above the plasmon, is looked for only where the plasmon lies under 5 eV.", "At 633 nm, by axis, ε is 7.1 + 18i along a, 4.0 + 19i along b and −0.24 + 17i along c. Depending on the polarisation, it reflects 47% along a, 50% along b and 51% along c, a contrast of 4 points.", "The absorption of a small sphere of it in water has no strong, clear peak between 0.5 and 5 eV, but rises to 50 μm² per μm³ by 5 eV. The sphere's plasmon needs ε₁ near −3.5 and a small ε₂.", "From 2.51 eV to 3.64 eV, ε₁ is negative for one polarisation and positive for another, and that is the widest of several such stretches. But to count as hyperbolic it has to be larger in size than ε₂ in both, and no such range is 0.05 eV wide. Within that stretch it comes nearest at 3.21 eV, where ε is 1.3 + 13i along a, 0.86 + 14i along b and −1.2 + 12i along c."]}, "run_times": {"this_property": ["r²SCAN single point with independent-particle optics (12 atoms, 8×8×8 k-mesh, 144 bands, k·p interpolation between the k-points): 4.7 min on 4 vCPUs (Intel Xeon)."]}}